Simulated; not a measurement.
{"formula": "K2Zn(SeO4)2·6H2O", "space_group": "P2_1/c", "property": "relaxed structure and formation energy", "method": {"name": "r²SCAN", "program": "dft", "known_error": "On oxides and halides in our tests, it missed measured formation enthalpies by 0.07 eV per atom and volumes by 1% on average. Its competing phases and elements may have used any of our builds. Put on one zero, their energies agreed within 0.13 meV per atom in nine of ten, but about one magnetic run in fifty ended in another state."}, "notes": ["A learned potential took the relaxation's first steps, and DFT finished it. No distortion of lower symmetry was looked for, except any that an order of spins or orbitals brings, so the crystal may be unstable against one.", "The hull is built from a list of measured and predicted phases of these elements, in the same method. Most of those were relaxed by a learned potential and then loosely by DFT, which in a few left the potential's cell as it was.", "The formation energy leaves out zero-point energy, which matters with so much hydrogen.", "A label such as H1 counts that element's sites, in the structure's order.", "Our list of phases has no other structure of this formula, so none was compared.", "The gap in r²SCAN is typically 20 to 30% too narrow, by our tests."], "values": {"formation_energy_eV_per_atom": -1.176, "energy_above_hull_meV_per_atom": 0, "cohesive_energy_eV_per_atom": 3.63, "band_gap_eV": 4.57, "gap_is_direct": false, "least_direct_gap_eV": 4.66, "density_g_per_cm3": 2.6, "volume_Å3_per_atom": 11.06, "magnetic_order": "none", "dimensions_of_bonding": 3, "is_polar": false, "nearest_neighbours_Å": {"H–O": 0.98, "Se–O": 1.64, "Zn–O": 2.02, "K–O": 2.74}, "neighbours": {"K": "8 O (7 at 2.74 to 3.03 and 1 at 3.41 Å) [2 more O at 3.77 to 3.82 Å]", "Zn": "6 O (2 at 2.02 and 4 at 2.14 Å) [ZnO₆ octahedron]", "H1, H3 and H4": "1 O at 0.98 Å, facing 1 O at 1.75 to 1.83 Å (O–H···O 168 to 173°)", "H2, H5 and H6": "1 O at 0.98 to 0.99 Å, facing 1 O at 1.68 to 1.70 Å (O–H···O 171 to 178°)", "Se": "4 O (1 at 1.64, 2 at 1.65 and 1 at 1.66 Å) [SeO₄ tetrahedron]", "O1 and O6": "1 Se at 1.65 to 1.66 Å and 1 K at 2.74 to 2.82 Å", "O2 and O3": "2 H at 0.98 to 0.99 Å (106 to 107° apart), 1 Zn at 2.14 Å and 1 K at 2.94 to 3.03 Å", "O4": "1 Se at 1.64 Å and 2 K at 2.98 and 3.41 Å", "O5": "2 H at 0.98 and 0.99 Å (106° apart) and 1 Zn at 2.02 Å", "O7": "1 Se at 1.65 Å and 2 K at 2.80 and 2.93 Å"}, "shortest_distances_of_other_pairs_Å": {"K–Se": 3.53}, "lowest_mixture_of_other_formulas": [{"formula": "ZnSeO4·6H2O", "space_group": "P4_12_12", "share_of_atoms": 0.774, "formation_energy_eV_per_atom": -1.054, "structure_is_from": "the Materials Project"}, {"formula": "K2SeO4", "space_group": "Pnma", "share_of_atoms": 0.226, "formation_energy_eV_per_atom": -1.55, "structure_is_from": "the Materials Project"}], "energy_above_that_mixture_meV_per_atom": -10}, "structure": {"cell": {"a": 6.276, "b": 12.31, "c": 9.136, "beta": 103.8}, "sites": [["K", "4e", 0.3403, 0.1619, 0.639], ["Zn", "2a", 0, 0, 0], ["H", "4e", 0.0048, 0.1885, 0.8594], ["H", "4e", 0.0732, 0.5991, 0.7646], ["H", "4e", 0.0982, 0.1229, 0.2516], ["H", "4e", 0.3173, 0.0834, 0.2133], ["H", "4e", 0.3333, 0.6396, 0.5278], ["H", "4e", 0.3344, 0.5558, 0.3978], ["Se", "4e", 0.2766, 0.6334, 0.0856], ["O", "4e", 0.0329, 0.6742, 0.104], ["O", "4e", 0.0358, 0.1141, 0.8309], ["O", "4e", 0.1694, 0.111, 0.1685], ["O", "4e", 0.2544, 0.5683, 0.926], ["O", "4e", 0.2937, 0.5646, 0.4946], ["O", "4e", 0.3913, 0.5517, 0.2254], ["O", "4e", 0.4397, 0.7394, 0.0907]], "relaxed_in": "r²SCAN", "before_relaxation": {"source": "a calculated one from the Materials Project", "space_group": "P2_1/c", "cell": {"a": 6.37, "b": 12.574, "c": 9.265, "beta": 104.02}, "sites": [["K", "4e", 0.3418, 0.1595, 0.6377], ["Zn", "2a", 0, 0, 0], ["H", "4e", 0.0138, 0.1852, 0.8614], ["H", "4e", 0.0679, 0.5987, 0.7647], ["H", "4e", 0.0955, 0.1258, 0.2456], ["H", "4e", 0.3153, 0.085, 0.21], ["H", "4e", 0.3337, 0.6394, 0.531], ["H", "4e", 0.3351, 0.5553, 0.4028], ["Se", "4e", 0.2715, 0.6363, 0.0873], ["O", "4e", 0.0284, 0.6773, 0.1081], ["O", "4e", 0.0419, 0.1116, 0.8313], ["O", "4e", 0.1685, 0.1127, 0.1639], ["O", "4e", 0.2458, 0.5718, 0.9263], ["O", "4e", 0.297, 0.5642, 0.5002], ["O", "4e", 0.3898, 0.5544, 0.2266], ["O", "4e", 0.436, 0.7415, 0.0908]]}}, "measured": ["Measured at 298 K: a = 6.279 Å, b = 12.396 Å, c = 9.214 Å and β = 104.20° (Inorganic Chemistry, 2013; COD 4336037). The relaxed volume is 1.4% smaller. In the measured cell, the relaxed fractional coordinates put every atom but H within 0.07 Å of its measured place, and every H within 0.33 Å. A measured place of H is often rough, above all where it was found with X-rays, which hardly see H and put it too near the atom that it is bonded to."], "notes_on_the_results": {"notes": ["The formation energy is relative to bcc K, hcp Zn, H₂ molecules, trigonal Se and O₂ molecules.", "The relaxed crystal is itself among the listed phases, one from the Materials Project, and the Materials Project or the COD lists a sample in its space group.", "No moments survive from a start with parallel spins.", "The band gap is indirect, from the zone-boundary point k = (0.5, 0, 0) to Γ. The least direct gap lies at Γ. Here k is in the reciprocal axes of the conventional cell."]}, "run_times": {"relaxation_and_ground_state": ["The learned potential PET-MAD, first guess at the structure, which DFT may not use (62 atoms): 26 s on 4 vCPUs (AMD EPYC).", "r²SCAN single point (62 atoms, 12 k-points, spin-polarised): 33 s on 4 vCPUs (AMD EPYC 9R45).", "r²SCAN single point (62 atoms, 63 k-points): 13 s on 16 vCPUs (AMD EPYC).", "r²SCAN relaxation (62 atoms, 12 k-points, 5 steps): 17 s on 16 vCPUs (Intel Xeon).", "r²SCAN single point with band energies, 2 runs (62 atoms, 12 k-points): 14 s (bands at 20 k-points) and 45 s (bands at 69 k-points) on 16 vCPUs (Intel Xeon).", "Together these used 28 vCPU-minutes."]}}